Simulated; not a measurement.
{"formula": "Hg2Ge2AsP3", "space_group": "C2", "property": "surface energy and work function", "of": {"face": "(2 0 -1)", "termination": "half a plane of P, with Hg at 0.55 Å beneath it as cut"}, "method": {"name": "r²SCAN on a slab", "program": "dft", "known_error": "In our r²SCAN tests, work functions were 0.2 eV too low on average and up to 0.7 (37 faces of 16 crystals), and five elements' mean surface energies within 21% of measurement; compounds' are untested."}, "notes": ["The surface stress is rough: in our test on one face of a metal, it went from 0.8 to 1.9 N/m with the mesh and the thickness.", "The cut leaves half of one plane on each side, and a face that ends in a whole plane can have very different values.", "The cut breaks 8.3 Hg–P (2.54 to 2.55 Å) and 2.8 Ge–P (2.34 Å) bonds per nm², for the two new faces together.", "The slab is bare and stoichiometric. A learned potential (PET-OMat) chose its cut and starting positions, from which r²SCAN relaxed it, with its middle held. A reconstruction may have been missed, and no other thickness was tried.", "The values leave out spin–orbit coupling.", "The remaining notes are on the crystal's structure and ground state.", "The ground state's two gaps alone don't show whether spin–orbit coupling has inverted the bands."], "caution": "Some of these results are doubtful; see the notes after them.", "structure": {"cell": {"a": 12.421, "b": 5.773, "c": 5.803, "beta": 117.37}, "sites": [["Hg", "4c", 0.1303, 0, 0.8684], ["Ge", "4c", 0.1263, 0.4854, 0.38], ["As", "2a", 0, 0.7164, 0], ["P", "2b", 0, 0.2701, 0.5], ["P", "4c", 0.2494, 0.2365, 0.282]], "relaxed_in": "r²SCAN", "starting_structure": "a calculated one from the Open Quantum Materials Database", "slab": {"atoms": 48, "thickness_A": 15.4, "surface_cell": {"a": 5.77, "b": 12.51, "gamma": 90.0}}}, "values": {"surface_energy_J_per_m2": 0.71, "work_function_eV": null, "tensile_surface_stress_averaged_over_directions_N_per_m": 1.5, "outer_atoms_move_out_from_slab_middle_A": {"P": -0.33}}, "ground_state": {"method": "r²SCAN", "program": "dft", "energy_above_hull_meV_per_atom": 22, "magnetic_order": "none"}, "notes_on_the_results": {"notes": ["The crystal has next to no gap, but the slab has one of 0.20 eV, and its Fermi level is taken at the middle of that. So its levels are unreliable, and aren't given as values.", "Relaxing forms new P–P bonds of 2.31 Å.", "It moves P atoms by up to 1.3 Å, so the values are of a face that has rearranged, and may no longer end as it was cut.", "Another cut of this face gives 0.67 J/m², as the mean of its two sides.", "Another cut of this face gives 0.64 J/m², as the mean of its two sides.", "The remaining notes are on the crystal's structure and ground state.", "In r²SCAN, a gap as narrow as this crystal's is often half the real one, or less."]}, "run_times": {"this_property": ["The learned potential PET-OMat, first guess at the structure, which DFT may not use (8 atoms): 12 s on 4 vCPUs (AMD EPYC).", "The learned potential PET-OMat, screening and relaxations of candidate slabs, 3 runs (at most 112 atoms): from 78 s (1 face) to 4.3 min (15 faces) on 16 vCPUs (AMD EPYC), summing to 7.0 min.", "r²SCAN relaxation in a fixed cell, 8 runs (cell with vacuum): from 64 s (24 atoms, 42 k-points, 6 steps) to 3.0 min (48 atoms, 28 k-points, 11 steps) on 16 vCPUs (AMD EPYC), summing to 15 min.", "r²SCAN single point, 16 runs: from 31 s (8 atoms, 1,040 k-points) to 2.0 min (48 atoms, 48 k-points, cell with vacuum) on 16 vCPUs (AMD EPYC), summing to 18 min.", "r²SCAN single point with band energies, 4 runs (48 atoms, cell with vacuum): from 2.0 min (50 k-points, bands at 18 k-points) to 2.6 min (48 k-points, bands at 17 k-points) on 16 vCPUs (AMD EPYC), summing to 9.3 min.", "Together these used 13 vCPU-hours.", "These runs were for 8 cuts of its faces together."]}}